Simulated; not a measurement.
{"formula": "Cr4OF11", "space_group": "P1", "property": "band gap and magnetic moments under pressure", "method": {"name": "r²SCAN+U (U = 1 eV on Cr), from cells of slightly less and more volume with the shape and atoms relaxed, at 0 K", "program": "dft", "known_error": "In our tests of r²SCAN on nine mostly stiff crystals without moments, the gap's dE/d ln V was on average 1.0 eV from the measured one and its dE/dP 7 meV per GPa, though a soft crystal's error per GPa can be many times that, and those tests say nothing of a magnet's slopes."}, "notes": ["The remaining notes are on the crystal's structure and ground state.", "In our tests on five chlorides and bromides, the gap in r²SCAN with a U was up to 1.5 eV too narrow. We have tested no fluoride, whose gap may be several eV too narrow.", "r²SCAN+U can choose the wrong magnetic order, or give one to a crystal that really has none."], "caution": "Some of these results are doubtful; see the notes after them.", "structure": {"cell": {"a": 4.885, "b": 5.218, "c": 8.517, "alpha": 73.73, "beta": 89.5, "gamma": 62.49}, "sites": [["Cr", "1a", 0, 0, 0], ["Cr", "1a", 0.2333, 0.4691, 0.7656], ["Cr", "1a", 0.487, 0.9806, 0.5075], ["Cr", "1a", 0.7405, 0.4873, 0.2545], ["O", "1a", 0.1828, 0.2342, 0.9477], ["F", "1a", 0.1807, 0.233, 0.3164], ["F", "1a", 0.2448, 0.7353, 0.8795], ["F", "1a", 0.2282, 0.2319, 0.633], ["F", "1a", 0.297, 0.7278, 0.5702], ["F", "1a", 0.2993, 0.7362, 0.1935], ["F", "1a", 0.6782, 0.2349, 0.4465], ["F", "1a", 0.6791, 0.2365, 0.8133], ["F", "1a", 0.7454, 0.7346, 0.3816], ["F", "1a", 0.7362, 0.2358, 0.1288], ["F", "1a", 0.7976, 0.7318, 0.6991], ["F", "1a", 0.8038, 0.7405, 0.0645]], "relaxed_in": "r²SCAN+U (U = 1 eV on Cr)", "starting_structure": "a calculated one from the Alexandria database"}, "values": {"gap_slope_with_pressure_meV_per_GPa": 0.2, "gap_slope_with_log_volume_eV": -0.01, "least_direct_gap_slope_with_log_volume_eV": null, "log_moment_slope_with_log_volume": 0.05, "hydrostatic_bulk_modulus_GPa": 45.6}, "ground_state": {"method": "r²SCAN+U", "program": "dft", "energy_above_hull_meV_per_atom": 28, "band_gap_eV": 1.07, "magnetic_order": "ferromagnetic", "kind_of_order_is_decided_in_this_method": false}, "notes_on_the_results": {"notes": ["With 2% less and more volume (steps of 0.02 in ln V), and the shape and atoms relaxed, in the same magnetic order, the pressure changes by +0.97 and −0.85 GPa, which is a bulk modulus of 45.6 GPa. Each 1% of volume changes a by 0.49%, b by 0.15% and c by 0.49%, and the angles too.", "The r²SCAN+U gap changes by −1 meV when squeezed and by −1 meV when stretched, so dE/d ln V is −0.01 eV and dE/dP is 0.2 meV per GPa. The two sides differ, so that slope is rough.", "The least direct gap is given no slope, since the cell folds the bands of a smaller one.", "The integral of the spin density's size, which is 0.76 μB per atom, changes by −0.10% when squeezed and by +0.09% when stretched, so d ln m/d ln V is 0.05. The net moment doesn't change.", "A slope of under 1 eV in the volume is within the method's error, so even its sign is unsure.", "The remaining notes are on the crystal's structure and ground state.", "The magnetic order is undecided, since the lowest states are too close to rank with confidence."]}, "run_times": {"this_property": ["r²SCAN+U relaxation in a fixed cell, 9 runs (16 atoms, 224 k-points, spin-polarised): from 63 s (2 steps) to 2.1 min (5 steps) on 16 vCPUs (AMD EPYC), summing to 15 min.", "r²SCAN+U single point with band energies, 3 runs (16 atoms, 224 k-points, bands at 91 k-points, spin-polarised): 60 to 67 s each on 16 vCPUs (AMD EPYC), summing to 3.2 min.", "Together these used 4.8 vCPU-hours."]}}